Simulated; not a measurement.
{"formula": "TlCuZrSe2S", "space_group": "Cmcm", "property": "band gap under pressure", "method": {"name": "r²SCAN, from cells of slightly less and more volume with the shape and atoms relaxed, at 0 K", "program": "dft", "known_error": "In our tests of r²SCAN on nine mostly stiff crystals without moments, the gap's dE/d ln V was on average 1.0 eV from the measured one and its dE/dP 7 meV per GPa, though a soft crystal's error per GPa can be many times that."}, "notes": ["The slopes leave out spin–orbit coupling, which can change them.", "The remaining notes are on the crystal's structure and ground state.", "r²SCAN puts Cu's and Ag's filled d levels too high, so such a compound's gap is typically 0.6 to 1.1 eV too narrow, and can close."], "caution": "Some of these results are doubtful; see the notes after them.", "structure": {"cell": {"a": 3.831, "b": 14.535, "c": 9.926}, "sites": [["Tl", "4c", 0, 0.2625, 0.25], ["Cu", "4c", 0, 0.5342, 0.25], ["Zr", "4a", 0, 0, 0], ["Se", "8f", 0, 0.372, 0.5496], ["S", "4c", 0, 0.9439, 0.25]], "relaxed_in": "r²SCAN", "starting_structure": "a calculated one from the Open Quantum Materials Database"}, "values": {"gap_slope_with_pressure_meV_per_GPa": -7.9, "gap_slope_with_log_volume_eV": 0.33, "least_direct_gap_slope_with_log_volume_eV": 0.33, "hydrostatic_bulk_modulus_GPa": 41.6}, "ground_state": {"method": "r²SCAN", "program": "dft", "energy_above_hull_meV_per_atom": 0, "band_gap_eV": 0.67, "band_gap_with_spin_orbit_eV": 0.65, "magnetic_order": "none"}, "notes_on_the_results": {"notes": ["With 2% less and more volume (steps of 0.02 in ln V), and the shape and atoms relaxed, the pressure changes by +0.88 and −0.78 GPa, which is a bulk modulus of 41.6 GPa. Each 1% of volume changes a by 0.24%, b by 0.59% and c by 0.17%.", "The r²SCAN gap changes by −6 meV when squeezed and by +7 meV when stretched, so dE/d ln V is 0.33 eV and dE/dP is −7.9 meV per GPa.", "The gap stays direct, so the least direct gap has nearly the same slope.", "A slope of under 1 eV in the volume is within the method's error, so even its sign is unsure."]}, "run_times": {"this_property": ["r²SCAN relaxation in a fixed cell, 6 runs (12 atoms, 144 k-points): from 5 s (1 step) to 58 s (4 steps) on 16 vCPUs, summing to 2.0 min.", "r²SCAN single point with band energies, 2 runs (12 atoms, 96 k-points, bands at 26 k-points): 10 to 11 s each on 4 vCPUs (AMD EPYC).", "r²SCAN single point with band energies (12 atoms, 96 k-points, bands at 54 k-points): 32 s on 16 vCPUs (Intel Xeon).", "Together these used 42 vCPU-minutes."]}}